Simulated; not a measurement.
{"series": "Exchange of OtBu in Hf(OtBu)4 with a co-reactant, in the gas", "what_changes": "the co-reactant", "about": "These values are gathered from the members' own records, and the series may have further members that aren't given here. A pair of members is compared in the methods that have both. The methods disagree on it if two put it in opposite orders, each by more than any stated margin, and it's otherwise too close to tell if one is within that margin. Signs are counted likewise. A percentage is null where the mean size is within the margin. Agreement between methods doesn't show that they're right.", "quantities": [{"quantity": "the reaction's enthalpy at 298 K, in kJ/mol", "methods_and_checks": ["Single points, in Gaussian bases, on PBE0-D3(BJ) structures, with shared vibrational and spin–orbit terms. CCSD(T) is in a triple-zeta basis, with MP2's correction to quadruple zeta. A member may never have been made. The check that follows covers only the members that are marked as within it. On 30 measured exchange enthalpies (nearly all the mean, per ligand, of replacing all of a centre's halides, methyls or hydrides with HF or water), ωB97M-V is off by a mean of 5 kJ/mol (11%), and passes the marks that were set beforehand."], "members": [{"member": "HF, which leaves F on the centre and gives H–OtBu", "ωB97M-V": -43.0, "PBE0-D3(BJ)": -42.2, "r²SCAN-D4": -47.3, "ωB97M(2)": -38.0}, {"member": "NH3, which leaves NH2 on the centre and gives H–OtBu", "ωB97M-V": 77.1, "PBE0-D3(BJ)": 76.4, "r²SCAN-D4": 77.6, "ωB97M(2)": 81.0}, {"member": "H2O, which leaves OH on the centre and gives H–OtBu", "ωB97M-V": 14.0, "PBE0-D3(BJ)": 15.4, "r²SCAN-D4": 13.3, "ωB97M(2)": 18.3}, {"member": "H2S, which leaves SH on the centre and gives H–OtBu", "ωB97M-V": 37.5, "PBE0-D3(BJ)": 30.3, "r²SCAN-D4": 33.7, "ωB97M(2)": 37.4}], "agreement": {"margin": 4.0, "all methods": {"on_each_member's_sign": {"agree": 4, "disagree": 0}, "on_each_pair's_order": {"agree": 6, "disagree": 0}}, "PBE0-D3(BJ) against ωB97M-V": {"on_each_member's_sign": {"agree": 4, "disagree": 0}, "on_each_pair's_order": {"agree": 6, "disagree": 0}, "mean_difference": -1.42, "mean_absolute_difference_as_percent_of_the_mean_size": 5.9, "mean_absolute_difference_in_changes_between_members_as_percent_of_their_mean_size": 7.1}, "r²SCAN-D4 against ωB97M-V": {"on_each_member's_sign": {"agree": 4, "disagree": 0}, "on_each_pair's_order": {"agree": 6, "disagree": 0}, "mean_difference": -2.07, "mean_absolute_difference_as_percent_of_the_mean_size": 5.4, "mean_absolute_difference_in_changes_between_members_as_percent_of_their_mean_size": 4.6}, "ωB97M(2) against ωB97M-V": {"on_each_member's_sign": {"agree": 4, "disagree": 0}, "on_each_pair's_order": {"agree": 6, "disagree": 0}, "mean_difference": 3.28, "mean_absolute_difference_as_percent_of_the_mean_size": 7.8, "mean_absolute_difference_in_changes_between_members_as_percent_of_their_mean_size": 4.1}}}, {"quantity": "the saddle point's enthalpy over the separate reactants at 298 K, in kJ/mol", "methods_and_checks": ["Single points, in Gaussian bases, on PBE0-D3(BJ) structures, with shared vibrational and spin–orbit terms. CCSD(T) is in a triple-zeta basis, with MP2's correction to quadruple zeta. A member may never have been made. The check that follows covers only the members that are marked as within it. A check on 9 measured activation energies (of β-hydride elimination from alkyls of B, Al and Ga, and of the decay of SiH4, Si2H6 and GeH4) missed its marks, as only 5 gave a saddle in PBE0. With ωB97M-V added for such saddles, 9 of the same cases give one, and ωB97M-V is off by a mean of 10 kJ/mol (6.3%), and most on Si2H6, whose saddle lies under its products. Its changes between like molecules are 83% off, and too few are clear for a verdict. Any complex of the two reactants isn't calculated here. Where a Lewis acid meets a base such as NH3 or H2O, the barrier from their complex can be higher by 100 kJ/mol or more."], "members": [{"member": "HF, which leaves F on the centre and gives H–OtBu", "note": "The saddle lies below the separate reactants, which first bind to each other. In enthalpy the saddle lies below the separate products, so parting those takes more than this barrier.", "ωB97M-V": -49.5, "PBE0-D3(BJ)": -47.2, "r²SCAN-D4": -57.0, "ωB97M(2)": -45.0}, {"member": "NH3, which leaves NH2 on the centre and gives H–OtBu", "note": "In enthalpy the saddle lies below the separate products, so parting those takes more than this barrier.", "ωB97M-V": 28.2, "PBE0-D3(BJ)": 26.4, "r²SCAN-D4": 25.1, "ωB97M(2)": 32.9}, {"member": "H2O, which leaves OH on the centre and gives H–OtBu", "note": "The saddle lies below the separate reactants, which first bind to each other. In enthalpy the saddle lies below the separate products, so parting those takes more than this barrier.", "ωB97M-V": -16.2, "PBE0-D3(BJ)": -13.9, "r²SCAN-D4": -20.0, "ωB97M(2)": -11.7}, {"member": "H2S, which leaves SH on the centre and gives H–OtBu", "note": "In enthalpy the saddle lies below the separate products, so parting those takes more than this barrier.", "ωB97M-V": 6.1, "PBE0-D3(BJ)": -3.8, "r²SCAN-D4": -6.0, "ωB97M(2)": 6.8}], "agreement": {"margin": 4.0, "all methods": {"on_each_member's_sign": {"agree": 3, "disagree": 1}, "on_each_pair's_order": {"agree": 6, "disagree": 0}}, "PBE0-D3(BJ) against ωB97M-V": {"on_each_member's_sign": {"agree": 3, "disagree": 0, "too_close_to_tell": 1}, "on_each_pair's_order": {"agree": 6, "disagree": 0}, "mean_difference": -1.78, "mean_absolute_difference_as_percent_of_the_mean_size": 16.3, "mean_absolute_difference_in_changes_between_members_as_percent_of_their_mean_size": 15.9}, "r²SCAN-D4 against ωB97M-V": {"on_each_member's_sign": {"agree": 3, "disagree": 1}, "on_each_pair's_order": {"agree": 6, "disagree": 0}, "mean_difference": -6.62, "mean_absolute_difference_as_percent_of_the_mean_size": 26.5, "mean_absolute_difference_in_changes_between_members_as_percent_of_their_mean_size": 12.0}, "ωB97M(2) against ωB97M-V": {"on_each_member's_sign": {"agree": 4, "disagree": 0}, "on_each_pair's_order": {"agree": 6, "disagree": 0}, "mean_difference": 3.6, "mean_absolute_difference_as_percent_of_the_mean_size": 14.4, "mean_absolute_difference_in_changes_between_members_as_percent_of_their_mean_size": 4.7}}}]}